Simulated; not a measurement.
{"formula": "Rb3Na2HgF9", "space_group": "P-3m1", "property": "plasma frequency and Fermi velocity", "method": {"name": "r²SCAN", "program": "The DFT code and BoltzTraP2 26.3.1", "known_error": "In our tests on 28 metals, its plasma frequencies missed the measured ones by 13% in the median and were mostly too high, most of all in the magnets Fe and FeSn, at 1.7 and 2.6 times the measured."}, "notes": ["BoltzTraP2 interpolated the bands from 231 irreducible k-points. The sums over the Fermi surface are at 300 K, without spin–orbit coupling. The plasma frequency is Drude's, unscreened. All electrons are taken to have one mean free path λ, which isn't calculated. Correlations that make electrons heavier are left out.", "These are the figures of the magnetic order that is given, and can change much with that order.", "The remaining notes are on the crystal's structure and ground state.", "Without a U, r²SCAN can turn an insulating oxide or halide with moments into a metal.", "r²SCAN can give a metal moments that are too large, or that the real one lacks, and can choose the wrong order."], "caution": "The crystal's structure or ground state is in some doubt; see the notes after the results.", "values": {"plasma_frequency_eV": 0.43, "rms_fermi_velocity_1e5_m_per_s": 0.47, "resistivity_times_mean_free_path_1e-16_ohm_m2": 140, "lowest_plasma_frequency_eV": 0.32, "highest_plasma_frequency_eV": 0.48, "resistivity_times_mean_free_path_along_best_axis_1e-16_ohm_m2": 118, "resistivity_times_mean_free_path_along_worst_axis_1e-16_ohm_m2": 223, "spin_polarisation_of_current_percent": -100}, "structure": {"cell": {"a": 6.177, "c": 7.638}, "sites": [["Rb", "1a", 0, 0, 0], ["Rb", "2d", "1/3", "2/3", 0.2847], ["Na", "2d", "1/3", "2/3", 0.8381], ["Hg", "1b", 0, 0, 0.5], ["F", "3e", 0.5, 0, 0], ["F", "6i", 0.1596, 0.8404, 0.6591]], "relaxed_in": "r²SCAN", "starting_structure": "a calculated one from the Alexandria database"}, "ground_state": {"method": "r²SCAN", "program": "dft", "energy_above_hull_meV_per_atom": 22, "magnetic_order": "ferromagnetic"}, "notes_on_the_results": {"notes": ["The plasma frequency is 0.48 eV in the ab plane and 0.32 along c, with a root mean square of 0.43.", "The resistivity times λ is 118 × 10⁻¹⁶ Ω m² in the ab plane and 223 along c, with a harmonic mean of 140.", "The mean plasma frequency is 0.01 eV for the majority spin and 0.43 eV for the minority spin, which add in squares. In these sums the two spins have 0.00 and 0.53 states per eV and atom. With one relaxation time, the current's spin polarisation is 100%, in favour of the minority spin.", "The remaining notes are on the crystal's structure and ground state.", "The Hg ions lie on a symmetry axis and, by a rough count from the net moment, may have their d level partly filled. Uniform strains that split it led to no clearly lower state, but no run started from a Jahn–Teller distortion that alternates from ion to ion. So r²SCAN could have missed a gap that needs such a distortion, or an order of the orbitals or charges.", "The ground state's Fermi level lies about 0.2 eV below a gap of about 4.4 eV, with 2 holes between them for every 15 atoms."]}, "run_times": {"this_property": ["r²SCAN single point with band energies, 5 runs (15 atoms, 8×8×8 k-mesh, spin-polarised): from 40 s (bands at 38 k-points) to 62 s (bands at 320 k-points) on 16 vCPUs (Intel Xeon), summing to 4.2 min.", "BoltzTraP2, band interpolation and Boltzmann transport, 3 runs (15 atoms, 10 bands): from 3 s (38 irreducible k-points) to 4 s (231 irreducible k-points) on 4 vCPUs (AMD EPYC), summing to 10 s.", "Together these used 67 vCPU-minutes."]}}